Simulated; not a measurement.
{"formula": "Cs3B6H12Se4Br", "space_group": "P6_3mc", "property": "point defect", "of": {"defect": "B vacancy", "site_is_one_of": [["B", "6c", 0.2308, 0.7692, 0.3657], ["B", "6c", 0.4363, 0.5637, 0.6689]]}, "method": {"name": "r²SCAN supercell at one k-point, searched from several starting structures in PBEsol, corrected for its size, and set against HSE06's band edges", "program": "VASP 6.6.1, with our DFT code for the band edges and the permittivity, and pydefect 0.10.1 for the correction"}, "notes": ["Charges from +1 to −3 were calculated, in a supercell of 104 atoms whose images lie 10.7 Å apart. There, at one mean-value k-point, away from Γ, VASP relaxed 24 defect structures with PBEsol, and then, with r²SCAN, the best at each charge that the defect held. A relaxation stops, often at its first step in the second functional, once it is predicted to gain under 4 meV more in the first or 8 meV in the second, and that gain is counted. One that runs out of steps may have up to 50 meV left. The size correction (after Kumagai and Oba) uses a static permittivity of 5.4 to 5.9 by axis.", "Only the nearest neighbours are listed, so longer bonds may be left out.", "The remaining notes are on the crystal's structure and ground state.", "The gap in r²SCAN is typically 20 to 30% too narrow, by our tests."], "caution": "Some of these results are doubtful; see the notes after them.", "structure": {"cell": {"a": 10.721, "c": 8.887}, "sites": [["Cs", "6c", 0.1558, 0.8442, 0], ["B", "6c", 0.2308, 0.7692, 0.3657], ["B", "6c", 0.4363, 0.5637, 0.6689], ["H", "6c", 0.4338, 0.5662, 0.8046], ["H", "6c", 0.4963, 0.5037, 0.6174], ["H", "12d", 0.1076, 0.4044, 0.3236], ["Se", "2b", "1/3", "2/3", 0.2765], ["Se", "6c", 0.2258, 0.7742, 0.5969], ["Br", "2a", 0, 0, 0.254]], "relaxed_in": "r²SCAN", "starting_structure": "a calculated one from the Materials Project"}, "values": {"stable_charges": null, "transition_levels": null, "formation_energy_with_fermi_level_at_valence_band_top_eV": null, "formation_energy_with_fermi_level_in_mid_gap_eV": null}, "ground_state": {"method": "r²SCAN", "program": "our DFT code", "energy_above_hull_meV_per_atom": 0, "magnetic_order": "none"}, "notes_on_the_results": {"notes": ["The band edges are HSE06's, by our DFT code, 5.6 eV apart. Aligned by the mean electrostatic potential, HSE06's valence-band top lies 0.38 eV below r²SCAN's, and its conduction-band bottom 0.23 eV above r²SCAN's, whose gap is 5.01 eV with the supercell's settings. Unless it is said below, a deep level stays put while those edges move, so its depth changes by that edge's shift.", "The defect's levels aren't settled, since at a charge of −2 a run didn't finish or didn't settle.", "The study goes on without counting those runs of the defect, so none of the numbers below is settled. That leaves no calculated state at a charge of −2, though one there may be stable. It may lie far lower, so any formation energy below may be far too high, and any charge beyond those that were calculated is a guess. As the Fermi level rises through the gap, the defect's charge goes from +1 to 0, then −1. (+1/0) lies 1.77 eV above the valence-band top and 3.85 eV below the conduction-band bottom. (0/−1) lies 2.55 eV above the valence-band top and 3.07 eV below the conduction-band bottom.", "At a charge of −1, one H atom nearby moves 2.3 Å, into the empty site, and then has 1 H at 0.75 Å. At a charge of 0, with one unpaired electron and 79% of the atoms' spin on two Se, one H atom nearby moves 2.8 Å, into the empty site, and then has 1 H at 0.75 Å, while one other H atom moves 1.6 Å away from the site. At a charge of +1, one H atom nearby moves 2.9 Å, into the empty site, and then has 1 H at 0.75 Å, while one other H atom moves 1.6 Å away from the site, and 4 atoms have between them formed 1 H–H bond of 0.75 Å and 1 Se–Se bond of 2.39 Å.", "Formation energy, not settled: 0.61 eV with the Fermi level in mid-gap (−0.90 eV at the valence-band top and −2.20 eV at the conduction-band bottom), with a chemical potential, counted from the element at 0 K, of −0.40 eV for B, in equilibrium with solid CsBr from the Materials Project, solid Cs₃(B₁₂H₁₂)Br from the Materials Project, solid BSe₂ from the Materials Project and solid Cs₄B₉Se₉ from the Materials Project. By these energies the crystal can't form from Br₂ and H₂ at 1000 K and 1 bar (−1.08 eV for Br and −0.71 eV for H), so the growth that needs the least of those gases is taken, whether or not it is the best. Where the energy is below zero, the defect would form until it had moved the Fermi level.", "At a charge of 0 the defect can capture an electron from the conduction-band bottom, which frees 3.07 eV. Its luminescence isn't settled, since its levels aren't, so these numbers are only for information. The atoms then rearrange, by 9.2 amu^½ Å in mass-weighted distance, and give 0.98 eV to phonons, so the emission peaks at 2.09 eV. Of that relaxation, 0.20 eV is the correction for the cell's size, mostly for the ions' polarisation beyond it. The motion and its forces are only those within the cell. An atom moves by 1.5 Å or more, so that distance is too long if a like site lies nearer. By the forces that set off that motion, the phonons' mean energy is 47 meV, and so the Huang–Rhys factor is 21. That makes the band 0.51 eV wide at half its height in the cold, and 0.60 eV at 300 K. The two states' parabolas cross 1.1 eV up, which is the classical barrier to capture without light. Any error in HSE06's gap passes into these energies.", "It didn't settle on every site, so a lower one may have been missed. At a charge of −1 or above, the vacancy's holes can bond the anions around it in many ways. So further starting structures brought those anions together, or moved one towards the empty site. The most promising new structures, if any, were also relaxed in r²SCAN, and count where it finds them clearly lower. A still lower one isn't ruled out."], "on_the_method": {"known_error": "This sort of defect wasn't checked systematically, but donors' levels deeper than 0.1 eV were 0.4 eV from measured ones on average, and anion vacancies' 0.6 eV; formation energies were 0.5 eV off for Schottky and Frenkel pairs, nearly all in halides, and a like calculation of neutral oxygen vacancies was 0.8 eV off."}}, "run_times": {"this_property": ["Our DFT code, r²SCAN single point (52 atoms, 3×3×3 k-mesh): 54 s on 4 vCPUs (Intel Xeon).", "Our DFT code, HSE06 single point with band energies (52 atoms, 12 k-points, bands at 2 k-points): 2.2 min on 32 vCPUs (AMD EPYC).", "Our DFT code, r²SCAN single point with band energies (52 atoms, 36 k-points, bands at 4 k-points): 12 s on 16 vCPUs (AMD EPYC).", "Our DFT code, r²SCAN DFPT Γ-point phonons, permittivity and Born charges with their ground state (52 atoms, 3×3×3 k-mesh, further k-points of its own for the field's response): 4.3 min on 16 vCPUs (Intel Xeon).", "pydefect, finite-size charge corrections, 24 runs: 2 to 3 s each on 4 vCPUs, summing to 49 s.", "Its runs, timed or not, include those on the perfect crystal, and any on an element, but not those behind its hull of competing phases."]}}